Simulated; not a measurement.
{"formula": "RbLaMgSe3", "space_group": "Cmcm", "property": "electric field gradients and quadrupole couplings", "method": {"name": "r²SCAN+rVV10", "program": "dft", "known_error": "In our tests on 74 crystals, 83 quadrupole couplings of various elements lay typically 10% from the measured ones, and within 25% four times in five, though small ones can be far off."}, "notes": ["The gradients are for atoms at rest. Vzz is the tensor's principal value of largest size. A coupling is the size of eQVzz/h, for the isotope's tabulated quadrupole moment Q (Stone, IAEA, INDC(NDS)-0833, 2021). A site's number counts its element's sites in the structure's order.", "The remaining notes are on the crystal's structure and ground state.", "The gap in r²SCAN+rVV10 is typically 20 to 30% too narrow, by our tests."], "structure": {"cell": {"a": 4.402, "b": 14.842, "c": 11.677}, "sites": [["Rb", "4c", 0, 0.2566, 0.25], ["La", "4a", 0, 0, 0], ["Mg", "4c", 0, 0.5372, 0.25], ["Se", "4c", 0, 0.9393, 0.25], ["Se", "8f", 0, 0.3724, 0.5665]], "relaxed_in": "r²SCAN+rVV10", "starting_structure": "a calculated one from the Alexandria database"}, "values": {"sites": {"Rb": {"Vzz_1e21_V_per_m2": 0.24, "asymmetry": 0.0, "isotope": "87Rb", "quadrupole_coupling_size_MHz": 0.788, "highest_NQR_line_MHz": 0.394}, "La": {"Vzz_1e21_V_per_m2": 8.4, "asymmetry": 0.37, "Vzz_axis": "at 78° to its shortest bond (to Se)", "isotope": "139La", "quadrupole_coupling_size_MHz": 41.9, "highest_NQR_line_MHz": 8.84}, "Mg": {"Vzz_1e21_V_per_m2": -1.33, "asymmetry": 0.16, "isotope": "25Mg", "quadrupole_coupling_size_MHz": 6.4, "highest_NQR_line_MHz": 1.91}, "Se1": {"Vzz_1e21_V_per_m2": 6.88, "asymmetry": 0.42}, "Se2": {"Vzz_1e21_V_per_m2": 7.94, "asymmetry": 0.17}}}, "ground_state": {"method": "r²SCAN+rVV10", "program": "dft", "energy_above_hull_meV_per_atom": 49, "magnetic_order": "none"}, "run_times": {"this_property": ["r²SCAN+rVV10 single point with electric field gradients (12 atoms, 120 k-points): 50 s on 4 vCPUs (Intel Xeon)."]}}